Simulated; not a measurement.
{"formula": "PtN2S2", "space_group": "C2/m", "property": "self-trapping of a carrier as a small polaron", "of": {"carrier": "hole"}, "method": {"name": "r²SCAN+rVV10 supercell at one k-point, searched from several distortions in PBEsol, with the carrier's self-interaction avoided by taking its energy from an orbital of the distorted, neutral cell and its forces from a run with a twentieth of it", "program": "VASP 6.6.1, with our DFT code for the permittivities", "known_error": "In 34 cases in oxides and halides, of which only three were free holes, it agreed with measurement on whether a carrier traps itself."}, "notes": ["A starting distortion around a single atom was calculated for Pt and S, and for no other element. Much of the valence-band top lies on Pt.", "The values leave out spin–orbit coupling.", "The remaining notes are on the crystal's structure and ground state.", "The gap in r²SCAN+rVV10 is typically 20 to 30% too narrow, by our tests."], "structure": {"cell": {"a": 6.117, "b": 3.528, "c": 9.237, "beta": 95.18}, "sites": [["Pt", "2a", 0, 0, 0], ["N", "4i", 0.0416, 0, 0.45], ["S", "4i", 0.3149, 0, 0.8651]], "relaxed_in": "r²SCAN+rVV10", "starting_structure": "a calculated one from the Alexandria database"}, "values": {"trapping_energy_eV": 0.0}, "ground_state": {"method": "r²SCAN+rVV10", "program": "our DFT code", "energy_above_hull_meV_per_atom": 20, "magnetic_order": "none"}, "notes_on_the_results": {"notes": ["The supercell has 60 atoms, and its images lie 10.6 Å apart. In that cell, at one mean-value k-point, away from Γ, VASP relaxed five starting distortions with PBEsol, in which none bound the hole, and then the likeliest of them with r²SCAN+rVV10. In r²SCAN+rVV10, at that k-point, the undistorted cell's highest filled orbital is 57% on S and 43% on Pt, counting only what lies within spheres about the atoms.", "No self-trapped hole was found. From the likeliest starting structure it spread too far to count as localised in both functionals, even when the forces that it exerts on the atoms were artificially increased. So the trapping energy is given as 0. A large polaron, wider than the cell, isn't ruled out."]}, "run_times": {"this_property": ["Our DFT code, r²SCAN single point, 2 runs (5 atoms): 5 s (98 k-points) and 11 s (384 k-points) on 4 vCPUs (AMD EPYC).", "Our DFT code, r²SCAN single point with band energies, 3 runs (5 atoms, 98 k-points): from 5 s (bands at 15 k-points) to 8 s (bands at 165 k-points) on 4 vCPUs (AMD EPYC), summing to 19 s.", "Our DFT code, r²SCAN DFPT Γ-point phonons, permittivity and Born charges with their ground state (5 atoms, 192 k-points, further k-points of its own for the field's response): 28 s on 16 vCPUs (AMD EPYC).", "pydefect, finite-size charge corrections: 2 s on 4 vCPUs (Intel Xeon)."]}}